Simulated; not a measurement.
{"formula": "C8H20Cl3NPd", "space_group": "Immm", "property": "Bader charges", "method": {"name": "r²SCAN+rVV10, with Bader's analysis of the density", "program": "our DFT code", "known_error": "In our tests on over 100 crystals, our DFT code's and VASP's mean charges of an element differed by 0.01 e in the median, and by about 0.3 e at most, in perchlorates, where our DFT code's match a calculation with all the electrons."}, "notes": ["Sites are numbered by element in the order of the structure's list, and are given only where an element's atoms differ by 0.05 e or more.", "A Bader charge is not an oxidation state: in a salt it's usually smaller, and in an alloy it also counts how the atoms share the space.", "Our own script averages the atoms' charges, and gives any maximum of the density on a bond between two like atoms of a non-metal or metalloid to those atoms."], "caution": "The crystal's structure or ground state is in some doubt; see the notes after the results.", "structure": {"cell": {"a": 8.648, "b": 12.144, "c": 12.825}, "sites": [["N", "4i", 0, 0, 0.2494], ["H", "8l", 0, 0.2727, 0.3272], ["H", "8m", 0.379, 0, 0.1652], ["H", "16o", 0.1016, 0.0911, 0.3701], ["H", "16o", 0.1021, 0.2227, 0.2178], ["H", "16o", 0.1245, 0.0724, 0.1275], ["H", "16o", 0.184, 0.4271, 0.2241], ["Pd", "4g", 0, 0.3601, 0], ["C", "8l", 0, 0.0997, 0.3206], ["C", "8l", 0, 0.21, 0.2662], ["C", "8m", 0.138, 0, 0.1769], ["C", "8m", 0.2947, 0, 0.2284], ["Cl", "4f", 0.1836, 0.5, 0], ["Cl", "8n", 0.1966, 0.2337, 0]], "relaxed_in": "r²SCAN+rVV10", "starting_structure": "a measured one from the Crystallography Open Database"}, "values": {"mean_charges_e": {"N": -1.0, "H": 0.05, "Pd": 0.66, "C": 0.11, "Cl": -0.5}, "charges_of_unlike_sites_e": {"H1": 0.04, "H2": 0.03, "H3": 0.07, "H4": 0.03, "H5": 0.08, "H6": 0.03, "C1": 0.24, "C2": -0.03, "C3": 0.23, "C4": -0.02, "Cl1": -0.43, "Cl2": -0.54}, "mean_basin_volumes_Å3": {"N": 7.3, "H": 6.3, "Pd": 20.7, "C": 8.9, "Cl": 30.4}}, "ground_state": {"method": "r²SCAN+rVV10", "program": "our DFT code", "energy_above_hull_meV_per_atom": 73, "magnetic_order": "none"}, "notes_on_the_results": {"notes": ["The basins leave out 6% of the cell, where the density is under 0.001 electrons per bohr³.", "The remaining notes are on the crystal's structure and ground state.", "Its volume ends 6% smaller than in the measured structure from which it began. The calculation leaves out thermal and zero-point expansion.", "In our tests on crystals of molecules, so narrow a gap in r²SCAN+rVV10 was typically 25 to 40% narrower than HSE06's."]}, "run_times": {"this_property": ["Our DFT code, r²SCAN+rVV10 single point with Bader charges (66 atoms, 72 k-points): 28 s on 16 vCPUs (AMD EPYC)."]}}